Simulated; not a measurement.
{"formula": "Ag3RuO3F3", "space_group": "R3", "property": "magnetic moments under pressure", "method": {"name": "r²SCAN, from cells of slightly less and more volume with the shape and atoms relaxed, at 0 K", "program": "dft", "known_error": "In our tests of r²SCAN on three strongly magnetic metals, the net moment's fall with pressure was within 12% of the measured one in two of them, but three times too small in YFe₂, and in 29 crystals whose d ln m/d ln V was 1 or more, another meta-GGA found no magnetic order in half, and typically differed by a factor of two in the rest."}, "notes": ["The remaining notes are on the crystal's structure and ground state.", "Without a U, r²SCAN can turn an insulating oxide or halide with moments into a metal.", "r²SCAN can give a metal moments that are too large, or that the real one lacks, and can choose the wrong order."], "caution": "Some of these results are doubtful; see the notes after them.", "structure": {"cell": {"a": 5.857, "c": 13.473}, "sites": [["Ag", "3a", 0, 0, 0], ["Ag", "3a", 0, 0, 0.2274], ["Ag", "3a", 0, 0, 0.5001], ["Ru", "3a", 0, 0, 0.7648], ["O", "9b", 0.0203, 0.2797, 0.8286], ["F", "9b", 0.086, 0.7075, 0.3338]], "relaxed_in": "r²SCAN", "starting_structure": "a calculated one from the Open Quantum Materials Database"}, "values": {"log_moment_slope_with_log_volume": -0.02, "hydrostatic_bulk_modulus_GPa": 70.3}, "ground_state": {"method": "r²SCAN", "program": "dft", "energy_above_hull_meV_per_atom": 17, "magnetic_order": "ferromagnetic"}, "notes_on_the_results": {"notes": ["With 2% less and more volume (steps of 0.02 in ln V), and the shape and atoms relaxed, in the same magnetic order, the pressure changes by +1.49 and −1.32 GPa, which is a bulk modulus of 70.3 GPa. Each 1% of volume changes a by 0.11% and c by 0.77%.", "The integral of the spin density's size, which is 0.22 μB per atom, changes by +0.01% when squeezed and by −0.06% when stretched, so d ln m/d ln V is −0.02. The net moment doesn't change.", "Its elastic constants didn't settle whether the structure is mechanically stable, and these results are for it with its symmetry kept.", "The remaining notes are on the crystal's structure and ground state.", "The Ru ions lie on a symmetry axis and, by a rough count from the net moment, may have their d level partly filled. Uniform strains that split it led to no clearly lower state, but no run started from a Jahn–Teller distortion that alternates from ion to ion. So r²SCAN could have missed a gap that needs such a distortion, or an order of the orbitals or charges.", "The ground state leaves out spin–orbit coupling, which is strong on Ru, and can change or remove the moments, and with them the order and any gap."]}, "run_times": {"this_property": ["r²SCAN relaxation in a fixed cell, 5 runs (10 atoms, 9×9×9 k-mesh, spin-polarised): from 23 s (1 step) to 62 s (6 steps) on 16 vCPUs (AMD EPYC), summing to 3.8 min."]}}